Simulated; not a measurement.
{"formula": "YMg2Pd4Zn", "space_group": "R-3m", "property": "optical response and colour of a metal", "method": {"name": "r²SCAN", "program": "dft", "known_error": "In our tests on 21 metals, its reflectance near 633 nm missed the measured one by 4 percentage points in the median, but by 19 to 28 in copper, TiN and AuAl₂, and in an earlier test by 38 in VN."}, "notes": ["The spectrum is that of independent particles, without local fields or spin–orbit coupling. The free electrons' damping isn't calculated, but taken as 0.1 eV. The transitions between bands are smeared by 0.1 eV, and their lifetimes, which would smooth peaks and dips, are left out.", "A reflectance is a flat surface's at normal incidence, and the colour is that of its mirror reflection in daylight. They and ε are means over polarisations. The film is free-standing and has that mean ε, and the sunlight is AM1.5G. The sphere is far smaller than the wavelength, and a value for a range is a mean over photon energy.", "The lowest plasmon is taken as the first energy at which ε₁ rises through zero with an ε₂ under 2, or under 5 if that zero is sharp. The strongest peak of energy loss can lie far higher. Over 8 eV ε₁ often grazes zero, so the plasmon can be many eV wide, and another zero could have counted. Its energy hasn't been tested against measurement."], "values": {"unscreened_plasma_energy_of_free_electrons_eV": 5.91, "least_unscreened_plasma_energy_over_polarisations_eV": 5.18, "polarisation_of_plasmon_and_onset": "across c", "lowest_plasmon_eV": 10.96, "interband_onset_eV": null, "reflectance_percent": {"450 nm": 43, "550 nm": 59, "633 nm": 65, "650 nm": 65}, "permittivity_at_633_nm": {"ε1": -8.4, "ε2": 13}, "interband_ε2": {"0.5 eV": 65, "0.75 eV": 28, "1 eV": 19, "1.25 eV": 16, "1.5 eV": 15, "2 eV": 12, "3 eV": 8.2, "5 eV": 5.4}, "plasmonic_quality_−ε1/ε2_at_633_nm": 0.66, "colour_CIELAB": {"L*": 81, "a*": 1, "b*": 15, "C*": 15}, "sunlight_absorbed_by_an_opaque_piece_percent": 33, "daylight_through_a_10_nm_film_percent": 38, "width_of_hyperbolic_range_eV": 0.0, "absorption_of_a_small_sphere_in_water_um2_per_um3": {"400 to 700 nm": 28, "700 to 1350 nm": 4.8}, "mean_interband_ε2_from_800_to_2500_nm": 24}, "structure": {"cell": {"a": 4.524, "c": 22.864}, "sites": [["Y", "3a", 0, 0, 0], ["Mg", "6c", 0, 0, 0.2431], ["Pd", "6c", 0, 0, 0.1273], ["Pd", "6c", 0, 0, 0.3884], ["Zn", "3b", 0, 0, 0.5]], "relaxed_in": "r²SCAN", "starting_structure": "a calculated one from the Alexandria database"}, "ground_state": {"method": "r²SCAN", "program": "dft", "energy_above_hull_meV_per_atom": 73, "magnetic_order": "none"}, "notes_on_the_results": {"notes": ["The free electrons' plasma energy is 5.91 eV (6.2 across c and 5.2 along c). The plasmon is given for light polarised across c, where the crystal conducts best. That polarisation's ε₁ first rises through zero at 2.83 eV, but with an ε₂ of 6.9 that is too damped to count as a plasmon. The lowest zero that is sharp, or has little loss, is the plasmon at 10.96 eV.", "For light polarised across c, the ε₂ of the transitions between bands is already over 1 at 0.3 eV, the lowest energy that is looked at, so no onset is given. A clear window, in which it stays under 1 just above the plasmon, is looked for only where the plasmon lies under 5 eV.", "At 633 nm, depending on the polarisation, it reflects 66% across c and 63% along c, a contrast of 3 points.", "The absorption of a small sphere of it in water has no strong, clear peak between 0.5 and 5 eV, but rises to 92 μm² per μm³ by 5 eV. The sphere's plasmon needs ε₁ near −3.5 and a small ε₂.", "From 6.13 eV to 6.81 eV, ε₁ is negative for one polarisation and positive for another, and that is the widest of several such stretches. But to count as hyperbolic it has to be larger in size than ε₂ in both, and no such range is 0.05 eV wide. Within that stretch it comes nearest at 6.24 eV, where ε is −0.23 + 3.7i across c and 0.16 + 3.5i along c."]}, "run_times": {"this_property": ["r²SCAN single point with independent-particle optics (8 atoms, 500 k-points, 126 bands, k·p interpolation between the k-points): 85 s on 4 vCPUs (Intel Xeon)."]}}